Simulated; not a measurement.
{"formula": "Co2TiSi", "space_group": "Fm-3m", "property": "surface energy and work function", "of": {"face": "(1 1 1)", "terminations": ["Ti, with Co at 0.83 Å beneath it as cut", "Co, with Si at 0.82 Å beneath it as cut"]}, "method": {"name": "r²SCAN on a slab", "program": "our DFT code", "known_error": "In our r²SCAN tests on four faces of Fe and Ni, work functions were 0.25 to 1.0 eV too low, and Fe's mean surface energy matched measurement; other magnets' are untested."}, "notes": ["The slab was started in the crystal's magnetic order, and no other was tried at the face.", "The surface stress is rough: in our test on one face of a metal, it went from 0.8 to 1.9 N/m with the mesh and the thickness.", "The moments are sizes, for each element's outermost atoms, however deep those lie. Each is within a sphere whose radius is about 0.4 of its atom's shortest bond, so a change in that bond at the face changes the value by that alone.", "The cut breaks 28.3 Co–Ti (2.47 Å), 21.2 Co–Co (2.86 Å), 21.2 Ti–Si (2.86 Å) and 14.1 Co–Si (2.47 Å) bonds per nm², for the two new faces together.", "The slab's two sides differ, so its energy and stress are their means, and any pair of numbers is in the order of the terminations.", "The slab is bare and stoichiometric. A learned potential (PET-OMat) chose its cut and starting positions, from which r²SCAN relaxed it, with its middle held. A reconstruction may have been missed, and no other thickness was tried.", "The remaining notes are on the crystal's structure and ground state.", "r²SCAN can give a metal moments that are too large, or that the real one lacks, and can choose the wrong order."], "structure": {"cell": {"a": 5.714}, "sites": [["Co", "8c", 0.25, 0.25, 0.25], ["Ti", "4a", 0, 0, 0], ["Si", "4b", 0.5, 0.5, 0.5]], "relaxed_in": "r²SCAN", "starting_structure": "a calculated one from the Materials Project", "slab": {"atoms": 16, "thickness_A": 13.2, "surface_cell": {"a": 4.04, "b": 4.04, "gamma": 120.0}}}, "values": {"mean_surface_energy_J_per_m2": 2.75, "work_function_eV": [2.88, 3.8], "mean_tensile_surface_stress_averaged_over_directions_N_per_m": 4.0, "outer_atoms_move_out_from_slab_middle_A": [{"Ti": -0.08}, {"Co": -0.22}], "moment_within_spheres_of_topmost_atoms_μB": [{"Co": 0.34}, {"Co": 1.15}], "their_moment_within_spheres_in_the_crystal_μB": [{"Co": 1.17}, {"Co": 1.17}]}, "ground_state": {"method": "r²SCAN", "program": "our DFT code", "energy_above_hull_meV_per_atom": 0, "magnetic_order": "ferromagnetic"}, "repeats": [{"of": "a slab", "report": ["VASP repeated this slab, with its atoms where our DFT code left them. Its figures, with our DFT code's in brackets, are: surface energy 2.76 J/m² (2.75 J/m²); surface stress 3.9 N/m (4.0 N/m); work function 2.88 and 3.79 eV (2.88 and 3.80 eV).", "Its runs were for 2 slabs together."]}], "notes_on_the_results": {"notes": ["Another cut of this face gives 3.08 J/m²."]}, "run_times": {"this_property": ["The learned potential PET-OMat, first guess at the structure, which DFT may not use (4 atoms): 7 s on 4 vCPUs (Intel Xeon).", "The learned potential PET-OMat, screening and relaxations of candidate slabs, 3 runs (at most 96 atoms): from 22 s (1 face) to 53 s (7 faces) on 16 vCPUs, summing to 1.7 min.", "Our DFT code, r²SCAN relaxation in a fixed cell (24 atoms, 63 k-points, spin-polarised, cell with vacuum, 5 steps): 85 s on 4 vCPUs (AMD EPYC 9R45).", "Our DFT code, r²SCAN relaxation in a fixed cell, 4 runs (spin-polarised, cell with vacuum): from 18 s (16 atoms, 81 k-points, 4 steps) to 2.0 min (32 atoms, 54 k-points, 6 steps) on 16 vCPUs (AMD EPYC), summing to 3.9 min.", "Our DFT code, r²SCAN single point, 4 runs (spin-polarised): from 58 s (4 atoms, 4,508 k-points) to 3.4 min (4 atoms, 4,620 k-points) on 4 vCPUs, summing to 8.7 min.", "Our DFT code, r²SCAN single point, 6 runs (spin-polarised): from 28 s (8 atoms, 2,300 k-points) to 99 s (32 atoms, 112 k-points, cell with vacuum) on 16 vCPUs (AMD EPYC), summing to 5.7 min.", "Together these used 3.7 vCPU-hours.", "These runs were for 5 cuts of its faces together."]}}